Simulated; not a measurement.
{"formula": "Dy3CoGaS7", "space_group": "P6_3", "property": "effective masses", "method": {"name": "r²SCAN without spin–orbit coupling or phonons, as the bare bands' conductivity masses, averaged over each edge's carriers at 300 K", "program": "Our DFT code and BoltzTraP2 26.3.1", "known_error": "We have no test on magnets or on bands as narrow as its electrons' and holes', whose masses depend strongly on the functional, and whose real carriers often hop as small polarons."}, "notes": ["A carrier's mass is the harmonic mean over directions.", "The distance to the next band is the least at one k-point, among the states within 0.1 eV of the edge.", "The masses are averaged over magnetic domains.", "Real 4f levels, which are left out, can lie within the gap, and then take the place of a band edge.", "The moments are held in their order, which a real crystal may have lost at 300 K. Another order, even of nearly the same energy, can halve or double a heavy mass.", "The remaining notes are on the crystal's structure and ground state.", "Dy is calculated as trivalent, with its 4f electrons held in the core, so their moment and levels are left out. Its PAW file is pslibrary's, regenerated with an added f projector that was set by agreement with VASP.", "r²SCAN can choose the wrong magnetic order, or give one to a crystal that really has none."], "caution": "Some of these results are doubtful; see the notes after them.", "structure": {"cell": {"a": 9.579, "c": 6.138}, "sites": [["Dy", "6c", 0.1559, 0.377, 0], ["Co", "2a", 0, 0, 0.173], ["Ga", "2b", "1/3", "2/3", 0.5735], ["S", "2b", "1/3", "2/3", 0.2082], ["S", "6c", 0.0881, 0.5674, 0.7312], ["S", "6c", 0.1028, 0.2358, 0.4081]], "relaxed_in": "r²SCAN", "starting_structure": "a calculated one from the Materials Project"}, "values": {"electron_mass_mₑ": 7.2, "electron_masses_by_direction_mₑ": {"in the ab plane": 23, "along c": 3.0}, "electron_density_of_states_mass_mₑ": 4.2, "effective_density_of_conduction_states_at_300_K_per_cm3": 2.2e+20, "distance_to_the_next_conduction_band_of_its_spin_eV": 0.49, "hole_mass_mₑ": 4.9, "hole_masses_by_direction_mₑ": {"in the ab plane": 10, "along c": 2.4}, "hole_density_of_states_mass_mₑ": 4.4, "effective_density_of_valence_states_at_300_K_per_cm3": 2.3e+20, "distance_to_the_next_valence_band_of_its_spin_eV": 0.0}, "ground_state": {"method": "r²SCAN", "program": "our DFT code", "energy_above_hull_meV_per_atom": 26, "magnetic_order_without_4f_moments": "antiferromagnetic", "kind_of_order_is_decided_in_this_method": false}, "notes_on_the_results": {"notes": ["The gap of these bands, 0.66 eV, is well under HSE06's, 1.86, but HSE06 can overstate the gaps of such compounds, so either may be the nearer.", "The magnetic cell is twice as large as the crystal's primitive cell. That folds the bands, so the next band can be the same one, brought from another wavevector.", "The remaining notes are on the crystal's structure and ground state.", "In its magnetic order, a distortion shifts atoms by up to 0.02 Å, which is averaged out in the structure that is given.", "Without a U, the gap in r²SCAN of a compound with moments on an open d shell can be several times too narrow."]}, "run_times": {"this_property": ["Our DFT code, r²SCAN single point with band energies, 7 runs (48 atoms, 40 k-points, spin-polarised): from 2.6 min (bands at 21 k-points) to 9.5 min (bands at 182 k-points) on 16 vCPUs (AMD EPYC), summing to 50 min.", "BoltzTraP2, band interpolation and Boltzmann transport (48 atoms, 16 bands, 326 irreducible k-points): 4 s on 4 vCPUs (Intel Xeon).", "Together these used 13 vCPU-hours."]}}